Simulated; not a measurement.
{"formula": "ZnInAsTe", "space_group": "R3m", "property": "point defect", "of": {"defect": "In on Zn's site"}, "method": {"name": "HSE06 supercell at one k-point, with the atoms held where r²SCAN+rVV10 left them after a search in PBEsol, and corrected for its size", "program": "VASP 6.6.1, with our DFT code for the band gap and the permittivities, and pydefect 0.10.1 for the correction", "known_error": "This sort of defect wasn't checked systematically, but donors' levels deeper than 0.1 eV were 0.3 eV from measured ones on average, and anion vacancies' 0.5 eV."}, "notes": ["Charges from +1 to −1 were calculated, in a supercell of 48 atoms whose images lie 11.4 Å apart. There, at one mean-value k-point, away from Γ, VASP relaxed eleven defect structures with PBEsol, and then, with r²SCAN+rVV10, the best at each charge that the defect held. A relaxation stops, often at its first step in the second functional, once it is predicted to gain under 4 meV more in the first or 8 meV in the second, and that gain is counted. One that runs out of steps may have up to 50 meV left. The size correction (after Kumagai and Oba) uses a static permittivity of 12.9.", "Only the nearest neighbours are listed, so longer bonds may be left out.", "A shallow level's depth isn't the hybrid's own, since the model takes its mass and permittivity from the study in r²SCAN.", "The remaining notes are on the crystal's structure and ground state.", "Without spin–orbit coupling, a narrow gap in r²SCAN+rVV10 of a compound of Sb, Te, Hg or Tl can be too wide as well as too narrow.", "With spin–orbit coupling a gap in r²SCAN+rVV10 is usually too narrow, so it needn't be nearer the real one than the gap without."], "caution": "Some of these results are doubtful; see the notes after them.", "values": {"host_band_gap_eV": 1.01, "stable_charges": [1, 0], "transition_levels": [{"charges": "+1/0", "above_valence_band_eV": 1.01, "below_conduction_band_eV": 0.0, "kind": "shallow donor"}]}, "structure": {"cell": {"a": 4.303, "c": 21.095}, "sites": [["Zn", "3a", 0, 0, 0], ["In", "3a", 0, 0, 0.4875], ["As", "3a", 0, 0, 0.1149], ["Te", "3a", 0, 0, 0.6227]], "relaxed_in": "r²SCAN+rVV10", "starting_structure": "a calculated one, made by putting other elements into a structure from the Materials Project or the Crystallography Open Database and relaxing it with the learned potential PET-OMat"}, "ground_state": {"method": "r²SCAN+rVV10", "program": "our DFT code", "energy_above_hull_meV_per_atom": 10, "magnetic_order": "none"}, "notes_on_the_results": {"notes": ["VASP then ran HSE06 on two of the defect's structures and on the perfect cell, with the atoms held. Those are the states that were stable in r²SCAN or might become so, and the hybrid hasn't tested any other charge. The valence-band top is the perfect cell's highest level, moved by r²SCAN's step from its k-point to the true top, and the gap of 1.0 eV is HSE06's by our DFT code. These values leave out spin–orbit coupling, which narrows the ground state's gap by 0.19 eV.", "As the Fermi level rises through the gap, the defect's charge goes from +1 to 0. (+1/0) is shallow: no deeper state of its electron was found, and a hydrogen-like model with a calculated band mass of 0.079 free-electron masses binds it by under 0.01 eV. No negative state was found to be stable in the gap.", "Counting from the valence-band top, the study from r²SCAN+rVV10's energies, in the same gap, has (+1/0) shallow, under 0.01 eV from the conduction-band bottom by a hydrogen-like model.", "At a charge of +1, it has 1 As at 2.61 Å and 3 Te at 2.82 Å, where Zn had 1 As at 2.42 Å and 3 Te at 2.65 Å.", "In HSE06 some of the charge is in a band at a charge of 0, so that state is left out.", "At a charge of −1 the extra electrons spread widely from each of the search's usual starting structures that settled in PBEsol, whose conduction band lies too low. So four distorted starting structures were relaxed again at a k-point where that band lies 0.21 eV higher. The lowest structure that kept those electrons localised was relaxed in r²SCAN+rVV10 at the usual k-point, and kept them there too.", "These further numbers aren't settled. A state at a charge of 0 isn't counted, since some of the charge is in a band. If it is counted, then by HSE06's own states, at +1 and 0, (+1/0) lies 0.96 eV inside the conduction band. The energy of so spread an electron depends on the cell. At its one k-point, the perfect crystal's lowest empty level lies 1.22 eV above the conduction-band bottom, and the electron gains up to 0.10 eV by exchange with itself."]}, "run_times": {"this_property": ["Our DFT code, r²SCAN single point, 2 runs (4 atoms): 5 s (108 k-points) and 6 s (392 k-points) on 4 vCPUs.", "Our DFT code, r²SCAN single point with band energies, 5 runs (4 atoms, 196 k-points): from 7 s (bands at 4 k-points) to 19 s (bands at 150 k-points) on 4 vCPUs, summing to 52 s.", "Our DFT code, HSE06 single point with band energies (4 atoms, 196 k-points, bands at 2 k-points): 53 s on 16 vCPUs (AMD EPYC).", "Our DFT code, r²SCAN DFPT Γ-point phonons, permittivity and Born charges with their ground state (4 atoms, 392 k-points, further k-points of its own for the field's response): 73 s on 16 vCPUs (AMD EPYC).", "pydefect, finite-size charge corrections, 13 runs: 2 s each on 4 vCPUs, summing to 26 s.", "Its runs, timed or not, include those on the perfect crystal, and the semilocal search for the defect's structures."]}}